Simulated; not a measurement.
{"formula": "ScHfRuAl", "space_group": "P4mm", "property": "electric field gradients and quadrupole couplings", "method": {"name": "r²SCAN", "program": "dft", "known_error": "In our tests on 74 crystals, 83 quadrupole couplings of various elements lay typically 10% from the measured ones, and within 25% four times in five, though small ones can be far off."}, "notes": ["The gradients are for atoms at rest. Vzz is the tensor's principal value of largest size. A coupling is the size of eQVzz/h, for the isotope's tabulated quadrupole moment Q (Stone, IAEA, INDC(NDS)-0833, 2021).", "Spin–orbit coupling is left out, which can move the gradients at and beside Hf. In our tests it moved some heavy elements' by next to nothing, and Bi's in Bi₂Se₃ by over half."], "caution": "Some of these results are doubtful; see the notes after them.", "structure": {"cell": {"a": 3.267, "c": 6.652}, "sites": [["Sc", "1a", 0, 0, 0], ["Hf", "1a", 0, 0, 0.4688], ["Ru", "1b", 0.5, 0.5, 0.2397], ["Al", "1b", 0.5, 0.5, 0.7318]], "relaxed_in": "r²SCAN", "starting_structure": "a calculated one from the Alexandria database"}, "values": {"sites": {"Sc": {"Vzz_1e21_V_per_m2": -0.06, "asymmetry": 0.0, "isotope": "45Sc", "quadrupole_coupling_size_MHz": 0.325, "highest_NQR_line_MHz": 0.07}, "Hf": {"Vzz_1e21_V_per_m2": 5.33, "asymmetry": 0.0, "isotope": "177Hf", "quadrupole_coupling_size_MHz": 434, "highest_NQR_line_MHz": 93.1}, "Ru": {"Vzz_1e21_V_per_m2": 0.76, "asymmetry": 0.0, "isotope": "101Ru", "quadrupole_coupling_size_MHz": 8.45, "highest_NQR_line_MHz": 2.54}, "Al": {"Vzz_1e21_V_per_m2": 0.05, "asymmetry": 0.0, "Vzz_axis": "along c", "isotope": "27Al", "quadrupole_coupling_size_MHz": 0.167, "highest_NQR_line_MHz": 0.05}}}, "ground_state": {"method": "r²SCAN", "program": "dft", "energy_above_hull_meV_per_atom": 52, "magnetic_order": "none"}, "notes_on_the_results": {"notes": ["By Löwdin's projections, Al's p orbital along the axis of Vzz holds 0.90 electrons, and the two across it 0.83 each on average. These counts move charge from anions to cations, so they compare only between sites with like neighbours, and to about 0.03 electron. In our tests an imbalance of under 0.2 electron followed the gradient poorly.", "At Sc, Hf and Ru, a coarser mesh of k-points may change the gradient by up to a quarter, or by 0.04 × 10²¹ V/m² where it is small."]}, "run_times": {"this_property": ["r²SCAN single point with electric field gradients (4 atoms, 13,824 k-points): 21 s on 16 vCPUs (AMD EPYC).", "r²SCAN single point with electric field gradients (4 atoms, 5,408 k-points): 51 s on 4 vCPUs (Intel Xeon).", "r²SCAN single point (4 atoms, 2,800 k-points): 32 s on 4 vCPUs (AMD EPYC).", "Together these used 11 vCPU-minutes."]}}